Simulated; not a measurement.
{"formula": "Li2SO4·H2O", "space_group": "P2_1", "property": "electric field gradients and quadrupole couplings", "method": {"name": "r²SCAN", "program": "dft", "known_error": "In our tests on 74 crystals, 83 quadrupole couplings of various elements lay typically 10% from the measured ones, and within 25% four times in five, though small ones can be far off."}, "notes": ["The gradients are for atoms at rest. Vzz is the tensor's principal value of largest size. A coupling is the size of eQVzz/h, for the isotope's tabulated quadrupole moment Q (Stone, IAEA, INDC(NDS)-0833, 2021). A site's number counts its element's sites in the structure's order.", "Our tests had no ²H. Where water or a CH₃, NH₃ or NH₄ group turns, a measured coupling is an average, and can be far smaller.", "The remaining notes are on the crystal's structure and ground state.", "The gap in r²SCAN is typically 20 to 30% too narrow, by our tests."], "caution": "Some of these results are doubtful; see the notes after them.", "structure": {"cell": {"a": 5.457, "b": 4.822, "c": 8.134, "beta": 107.04}, "sites": [["Li", "2a", 0.0593, 0, 0.3953], ["Li", "2a", 0.1958, 0.51, 0.0067], ["H", "2a", 0.4714, 0.8897, 0.3152], ["H", "2a", 0.4926, 0.633, 0.5489], ["S", "2a", 0.2088, 0.0125, 0.7918], ["O", "2a", 0.0649, 0.1243, 0.6209], ["O", "2a", 0.1025, 0.1336, 0.9241], ["O", "2a", 0.1759, 0.707, 0.7899], ["O", "2a", 0.4136, 0.9631, 0.4088], ["O", "2a", 0.481, 0.0868, 0.8289]], "relaxed_in": "r²SCAN", "starting_structure": "a measured one from the Crystallography Open Database"}, "values": {"sites": {"Li1": {"Vzz_1e21_V_per_m2": -0.057, "asymmetry": 0.75, "Vzz_axis": "at 12° to its shortest bond (to O)", "isotope": "7Li", "quadrupole_coupling_size_MHz": 0.055, "highest_NQR_line_MHz": 0.03}, "Li2": {"Vzz_1e21_V_per_m2": -0.068, "asymmetry": 0.3, "Vzz_axis": "at 19° to its shortest bond (to O)", "isotope": "7Li", "quadrupole_coupling_size_MHz": 0.065, "highest_NQR_line_MHz": 0.033}, "H1": {"Vzz_1e21_V_per_m2": 3.81, "asymmetry": 0.1, "isotope": "2H", "quadrupole_coupling_size_MHz": 0.263, "highest_NQR_line_MHz": 0.204}, "H2": {"Vzz_1e21_V_per_m2": 3.73, "asymmetry": 0.11, "isotope": "2H", "quadrupole_coupling_size_MHz": 0.258, "highest_NQR_line_MHz": 0.201}, "S": {"Vzz_1e21_V_per_m2": -0.71, "asymmetry": 0.22, "isotope": "33S", "quadrupole_coupling_size_MHz": 1.19, "highest_NQR_line_MHz": 0.602}, "O1": {"Vzz_1e21_V_per_m2": 13.8, "asymmetry": 0.1, "isotope": "17O", "quadrupole_coupling_size_MHz": 8.53, "highest_NQR_line_MHz": 2.55}, "O2": {"Vzz_1e21_V_per_m2": 13.7, "asymmetry": 0.07, "isotope": "17O", "quadrupole_coupling_size_MHz": 8.48, "highest_NQR_line_MHz": 2.54}, "O3": {"Vzz_1e21_V_per_m2": 13.7, "asymmetry": 0.08, "isotope": "17O", "quadrupole_coupling_size_MHz": 8.47, "highest_NQR_line_MHz": 2.54}, "O4": {"Vzz_1e21_V_per_m2": -13.6, "asymmetry": 0.87, "isotope": "17O", "quadrupole_coupling_size_MHz": 8.41, "highest_NQR_line_MHz": 2.27}, "O5": {"Vzz_1e21_V_per_m2": 13.5, "asymmetry": 0.1, "isotope": "17O", "quadrupole_coupling_size_MHz": 8.36, "highest_NQR_line_MHz": 2.5}}}, "ground_state": {"method": "r²SCAN", "program": "dft", "energy_above_hull_meV_per_atom": 0, "magnetic_order": "none"}, "notes_on_the_results": {"notes": ["Where the asymmetry is near 1, Vzz's sign and axis say little."]}, "run_times": {"this_property": ["r²SCAN single point with electric field gradients (20 atoms, 192 k-points): 7 s on 16 vCPUs (AMD EPYC)."]}}